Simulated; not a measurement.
{"formula": "Cs2NaErCl6", "space_group": "Fm-3m", "property": "point defect", "of": {"defect": "Cs on Na's site"}, "method": {"name": "HSE06 supercell at one k-point, with the atoms held where r²SCAN+rVV10 left them after a search in PBEsol, and corrected for its size", "program": "VASP 6.6.1, with our DFT code for the band gap and the permittivities, and pydefect 0.10.1 for the correction", "known_error": "This sort of defect wasn't checked systematically, but donors' levels deeper than 0.1 eV were 0.3 eV from measured ones on average, and anion vacancies' 0.5 eV; it binds localised holes less deeply than our study in r²SCAN, by up to 2 eV in the widest gaps."}, "notes": ["Charges from +2 to −2 were calculated, in a supercell of 50 atoms whose images lie 10.6 Å apart. There, at one mean-value k-point, away from Γ, VASP relaxed 21 defect structures with PBEsol, and then, with r²SCAN+rVV10, the best at each charge that the defect held. A relaxation stops, often at its first step in the second functional, once it is predicted to gain under 4 meV more in the first or 8 meV in the second, and that gain is counted. One that runs out of steps may have up to 50 meV left. The size correction (after Kumagai and Oba) uses a static permittivity of 7.1.", "An electron that might trap itself beside it wasn't sought.", "The remaining notes are on the crystal's structure and ground state.", "Er is calculated as trivalent, with its 4f electrons held in the core, so their moment and levels are left out. Its PAW file is pslibrary's, regenerated with an added f projector that was set by agreement with VASP.", "The gap in r²SCAN+rVV10 is usually too narrow, but the 4f levels that are left out, above all Pr's and Tb's, can really lie inside a wide gap, and make the real one narrower still."], "caution": "Some of these results are doubtful; see the notes after them.", "structure": {"cell": {"a": 10.59}, "sites": [["Cs", "8c", 0.25, 0.25, 0.25], ["Na", "4a", 0, 0, 0], ["Er", "4b", 0.5, 0.5, 0.5], ["Cl", "24e", 0.2555, 0, 0]], "relaxed_in": "r²SCAN+rVV10", "starting_structure": "a calculated one from the Materials Project"}, "values": {"stable_charges": null, "transition_levels": null}, "ground_state": {"method": "r²SCAN+rVV10", "program": "our DFT code", "energy_above_hull_meV_per_atom": 0, "magnetic_order_without_4f_moments": "none"}, "notes_on_the_results": {"notes": ["VASP then ran HSE06 on five of the defect's structures and on the perfect cell, with the atoms held. Those are the states that were stable in r²SCAN or might become so, and the hybrid hasn't tested any other charge. The valence-band top is the perfect cell's highest level, moved by r²SCAN's step from its k-point to the true top, and the gap of 6.7 eV is HSE06's by our DFT code. The 4f electrons of Er are held in the core, so any band edge, level or trapping that they would bring is left out.", "Its levels in HSE06 aren't settled, since not every run finished soundly.", "Counting from the valence-band top, the study from r²SCAN+rVV10's energies, in the same gap, has (+1/0) at 1.78 eV; (0/−1) at 6.45 eV. That study's energy at a charge of +1 isn't plain r²SCAN's, whose self-interaction tends to spread a carrier. The trapped hole's energy is taken from its orbital, as calculated in the same structure without that carrier. Not all of that study's levels are settled.", "These further numbers aren't settled. By HSE06's own states, at +2, +1, 0 and −1, (+2/+1) lies 0.61 eV above the valence-band top, (+1/0) lies 0.77 eV above the valence-band top and (0/−1) lies 0.15 eV below the conduction-band bottom."]}, "run_times": {"this_property": ["Our DFT code, r²SCAN single point, 2 runs (10 atoms): 7 s (3×3×3 k-mesh) and 7 s (5×5×5 k-mesh) on 4 vCPUs (AMD EPYC).", "Our DFT code, r²SCAN single point with band energies, 3 runs (10 atoms): from 7 s (3×3×3 k-mesh, bands at 2 k-points) to 10 s (3×3×3 k-mesh, bands at 20 k-points) on 4 vCPUs (AMD EPYC), summing to 26 s.", "Our DFT code, HSE06 single point (10 atoms, 16 k-points): 16 s on 16 vCPUs (AMD EPYC).", "Our DFT code, r²SCAN DFPT Γ-point phonons, permittivity and Born charges with their ground state (10 atoms, 3×3×3 k-mesh, 4×4×4 k-mesh for the field's response in a reduced basis, 10×10×10 k-mesh for the sum of the electric susceptibility): 4.0 min on 4 vCPUs (AMD EPYC).", "pydefect, finite-size charge corrections, 38 runs: 2 to 5 s each on 4 vCPUs, summing to 1.8 min.", "Its runs, timed or not, include those on the perfect crystal, and the semilocal search for the defect's structures."]}}